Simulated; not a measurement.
{"formula": "K3HoV2O8", "space_group": "P-3m1", "property": "infrared spectrum", "method": {"name": "r²SCAN, from the harmonic vibrations at Γ and the Born charges", "program": "our DFT code", "known_error": "In our tests of r²SCAN on 200 measured infrared and Raman lines of 41 crystals, half of the frequencies were within 1.6% and nine in ten within 7%, soft ones worst, but no intensity was compared with a measurement; none of those tests used our PAW files with 4f in the core."}, "notes": ["By symmetry, the optical modes are 5A1g + 6Eg, seen in Raman spectra alone; 6A2u + 7Eu, seen in infrared spectra alone; and A1u + A2g, seen in neither.", "Only a few kinds of bond are examined in naming a mode's motion, so it may also stretch others.", "The lines are at their harmonic, transverse frequencies. Stability away from Γ wasn't calculated. Intensities are areas, averaged over directions and for a mole of the formula as it's written. A relative one has the largest as 100, and is null where symmetry forbids the line. Brackets give the direction of the field that is absorbed. Only the main shares of the kinetic energy are given.", "The remaining notes are on the crystal's structure and ground state.", "Ho is calculated as trivalent, with its 4f electrons held in the core, so their moment and levels are left out. Its PAW file is pslibrary's, regenerated with an added f projector that was set by agreement with VASP.", "The gap in r²SCAN is usually too narrow, but the 4f levels that are left out, above all Pr's and Tb's, can really lie inside a wide gap, and make the real one narrower still."], "caution": "Some of these results are doubtful; see the notes after them.", "values": {"infrared_active_lines": 13, "strongest_line_cm-1": 760, "its_intensity_km_per_mol": 6278, "total_intensity_km_per_mol": 10956, "highest_polar_longitudinal_frequency_cm-1": 1011, "lines": [{"frequency_cm-1": 29, "symmetry": "Eu (⊥ c)", "relative_intensity": 1, "raman_active": false, "kinetic_energy": "K 74%, O 22%"}, {"frequency_cm-1": 37, "symmetry": "Eg", "relative_intensity": null, "raman_active": true, "kinetic_energy": "O 82%", "motion": "turns VO₄ groups"}, {"frequency_cm-1": 81, "symmetry": "A2g", "relative_intensity": null, "raman_active": false, "kinetic_energy": "O 100%", "motion": "turns VO₄ groups"}, {"frequency_cm-1": 102, "symmetry": "Eu (⊥ c)", "relative_intensity": 0, "raman_active": false, "kinetic_energy": "O 81%, K 18%", "motion": "turns VO₄ groups"}, {"frequency_cm-1": 119, "symmetry": "A2u (∥ c)", "relative_intensity": 1, "raman_active": false, "kinetic_energy": "K 89%"}, {"frequency_cm-1": 124, "symmetry": "A1u", "relative_intensity": null, "raman_active": false, "kinetic_energy": "O 100%", "motion": "turns VO₄ groups"}, {"frequency_cm-1": 126, "symmetry": "Eg", "relative_intensity": null, "raman_active": true, "kinetic_energy": "K 87%"}, {"frequency_cm-1": 129, "symmetry": "A1g", "relative_intensity": null, "raman_active": true, "kinetic_energy": "K 81%"}, {"frequency_cm-1": 131, "symmetry": "Eu (⊥ c)", "relative_intensity": 4, "raman_active": false, "kinetic_energy": "K 83%"}, {"frequency_cm-1": 148, "symmetry": "A2u (∥ c)", "relative_intensity": 0, "raman_active": false, "kinetic_energy": "K 68%, Ho 29%"}, {"frequency_cm-1": 165, "symmetry": "Eg", "relative_intensity": null, "raman_active": true, "kinetic_energy": "O 70%, V 25%", "motion": "shifts VO₄ groups"}, {"frequency_cm-1": 173, "symmetry": "Eu (⊥ c)", "relative_intensity": 14, "raman_active": false, "kinetic_energy": "Ho 60%, O 30%"}, {"frequency_cm-1": 218, "symmetry": "A1g", "relative_intensity": null, "raman_active": true, "kinetic_energy": "O 44%, V 40%, K 16%", "motion": "shifts VO₄ groups"}, {"frequency_cm-1": 223, "symmetry": "A2u (∥ c)", "relative_intensity": 6, "raman_active": false, "kinetic_energy": "Ho 37%, O 24%, V 21%"}, {"frequency_cm-1": 310, "symmetry": "Eu (⊥ c)", "relative_intensity": 3, "raman_active": false, "kinetic_energy": "O 99%", "motion": "bends VO₄ groups"}, {"frequency_cm-1": 337, "symmetry": "Eg", "relative_intensity": null, "raman_active": true, "kinetic_energy": "O 100%", "motion": "bends VO₄ groups"}, {"frequency_cm-1": 369, "symmetry": "A2u (∥ c)", "relative_intensity": 2, "raman_active": false, "kinetic_energy": "O 75%, V 23%", "motion": "bends VO₄ groups"}, {"frequency_cm-1": 379, "symmetry": "Eu (⊥ c)", "relative_intensity": 0, "raman_active": false, "kinetic_energy": "O 67%, V 31%", "motion": "bends VO₄ groups"}, {"frequency_cm-1": 379, "symmetry": "A1g", "relative_intensity": null, "raman_active": true, "kinetic_energy": "O 82%, V 15%", "motion": "bends VO₄ groups"}, {"frequency_cm-1": 390, "symmetry": "Eg", "relative_intensity": null, "raman_active": true, "kinetic_energy": "O 66%, V 33%", "motion": "bends VO₄ groups"}, {"frequency_cm-1": 760, "symmetry": "Eu (⊥ c)", "relative_intensity": 100, "raman_active": false, "kinetic_energy": "O 66%, V 34%", "motion": "stretches V–O antisymmetrically"}, {"frequency_cm-1": 770, "symmetry": "Eg", "relative_intensity": null, "raman_active": true, "kinetic_energy": "O 69%, V 31%", "motion": "stretches V–O antisymmetrically"}, {"frequency_cm-1": 840, "symmetry": "A2u (∥ c)", "relative_intensity": 27, "raman_active": false, "kinetic_energy": "O 86%", "motion": "stretches V–O"}, {"frequency_cm-1": 909, "symmetry": "A1g", "relative_intensity": null, "raman_active": true, "kinetic_energy": "O 98%", "motion": "stretches V–O symmetrically"}, {"frequency_cm-1": 952, "symmetry": "A2u (∥ c)", "relative_intensity": 15, "raman_active": false, "kinetic_energy": "O 82%, V 18%", "motion": "stretches V–O"}, {"frequency_cm-1": 966, "symmetry": "A1g", "relative_intensity": null, "raman_active": true, "kinetic_energy": "O 70%, V 30%", "motion": "stretches V–O antisymmetrically"}]}, "structure": {"cell": {"a": 5.902, "c": 7.51}, "sites": [["K", "1a", 0, 0, 0], ["K", "2d", "1/3", "2/3", 0.3182], ["Ho", "1b", 0, 0, 0.5], ["V", "2d", "1/3", "2/3", 0.7599], ["O", "2d", "1/3", "2/3", 0.9789], ["O", "6i", 0.1746, 0.8254, 0.6779]], "relaxed_in": "r²SCAN", "starting_structure": "a calculated one from the Open Quantum Materials Database"}, "ground_state": {"method": "r²SCAN", "program": "our DFT code", "energy_above_hull_meV_per_atom": 0, "magnetic_order_without_4f_moments": "none"}, "notes_on_the_results": {"notes": ["The Born charges, as means over directions and each element's atoms, are 1.20 for K, 4.91 for Ho, 3.59 for V and −1.96 for O. A line's dipole needn't follow from the mean Born charges, since their principal values run from −4.24 to −0.70 for O.", "The polar mode at 29 cm⁻¹ is so soft that a small error in the forces would move it far."]}, "run_times": {"this_property": ["Our DFT code, r²SCAN DFPT Γ-point phonons, permittivity and Born charges with their ground state (14 atoms, 48 k-points): 3.4 min on 16 vCPUs (AMD EPYC)."]}}